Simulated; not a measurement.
{"formula": "Mg2NiRhGe2", "space_group": "Ibam", "property": "Bader charges", "method": {"name": "r²SCAN, with Bader's analysis of the density", "program": "our DFT code", "known_error": "In our tests on over 100 crystals, our DFT code's and VASP's mean charges of an element differed by 0.01 e in the median, and by about 0.3 e at most, in perchlorates, where our DFT code's match a calculation with all the electrons."}, "notes": ["A Bader charge is not an oxidation state: in a salt it's usually smaller, and in an alloy it also counts how the atoms share the space.", "Our own script averages the atoms' charges, and gives any maximum of the density on a bond between two like atoms of a non-metal or metalloid to those atoms.", "Electrons between the atoms, as in an electride, count as an atom's unless the density has a maximum there."], "values": {"mean_charges_e": {"Mg": 1.59, "Ni": -0.4, "Rh": -0.98, "Ge": -0.9}, "mean_basin_volumes_Å3": {"Mg": 6.3, "Ni": 14.2, "Rh": 19.6, "Ge": 25.5}}, "structure": {"cell": {"a": 5.564, "b": 12.311, "c": 5.697}, "sites": [["Mg", "8j", 0.2459, 0.341, 0], ["Ni", "4a", 0, 0, 0.25], ["Rh", "4b", 0.5, 0, 0.25], ["Ge", "8j", 0.2371, 0.1171, 0]], "relaxed_in": "r²SCAN", "starting_structure": "a calculated one from the Alexandria database"}, "ground_state": {"method": "r²SCAN", "program": "our DFT code", "energy_above_hull_meV_per_atom": 42, "magnetic_order": "none"}, "run_times": {"this_property": ["Our DFT code, r²SCAN single point with Bader charges (12 atoms, 480 k-points): 17 s on 16 vCPUs (AMD EPYC)."]}}